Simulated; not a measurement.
{"formula": "Li3CoMnO6", "space_group": "C2", "property": "band gap", "method": {"name": "HSE06, without phonons or spin–orbit coupling", "program": "dft", "known_error": "In our tests on 44 magnetic insulators of 3d metals, HSE06 missed the measured gap, mostly an edge of absorption, by 0.7 eV on average, and was usually too wide."}, "notes": ["The least direct gap is taken within one spin.", "HSE06's band edges were sought on its k-mesh, at points where the ground state's bands lie at or near their edges, and where its own levels pointed to a narrower gap. So a place that symmetry doesn't fix is usually taken from those bands, and is only rough.", "HSE06 can hold up moments and open a false gap in a compound that is really a metal, as many with one d electron or a mixed valence are.", "Coordinates of k are in the reciprocal axes of the conventional cell.", "The remaining notes are on the crystal's structure and ground state.", "r²SCAN+U can choose the wrong magnetic order, or give one to a crystal that really has none."], "caution": "The crystal's structure or ground state is in some doubt; see the notes after the results.", "values": {"band_gap_eV": 1.76, "gap_type": "indirect", "valence_top_at": "near k = (0.25, 1, −0.25)", "conduction_bottom_at": "near k = (0.55, 0, −0.56)", "least_direct_gap_eV": 1.8, "least_direct_gap_at": "near k = (0.32, 1, −0.34)", "sizes_of_the_largest_moments_within_atomic_spheres_μB": {"Mn": 2.58, "Co": 1.7}}, "structure": {"cell": {"a": 4.922, "b": 8.387, "c": 5.053, "beta": 108.66}, "sites": [["Li", "2a", 0, 0, 0], ["Li", "2a", 0, 0.3237, 0], ["Li", "2b", 0, 0.8407, 0.5], ["Co", "2b", 0, 0.1764, 0.5], ["Mn", "2b", 0, 0.5156, 0.5], ["O", "4c", 0.2032, 0.3465, 0.7162], ["O", "4c", 0.2368, 0.1653, 0.2814], ["O", "4c", 0.2435, 0.0266, 0.7111]], "relaxed_in": "r²SCAN+U (U = 2.3 eV on Co and 1.7 eV on Mn)", "starting_structure": "a calculated one from the Open Quantum Materials Database"}, "ground_state": {"method": "r²SCAN+U", "program": "dft", "energy_above_hull_meV_per_atom": 136, "band_gap_eV": 0.6, "magnetic_order": "ferrimagnetic", "kind_of_order_is_decided_in_this_method": false}, "notes_on_the_results": {"notes": ["Both edges belong to the majority spin.", "The remaining notes are on the crystal's structure and ground state.", "The magnetic order is undecided, since the lowest states are too close to rank with confidence.", "The gap depends on the order: in r²SCAN+U and on the same k-points, another state, with opposed spins and no net moment, has a gap that is 0.24 eV wider."]}, "run_times": {"this_property": ["HSE06 single point with band energies (11 atoms, 84 k-points, bands at 7 k-points, spin-polarised): 20 s on 16 vCPUs (AMD EPYC)."]}}